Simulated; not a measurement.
{"formula": "LaMgIn3", "space_group": "I-4m2", "property": "optical response and colour of a metal", "method": {"name": "r²SCAN", "program": "dft", "known_error": "In our tests on 21 metals, its reflectance near 633 nm missed the measured one by 4 percentage points in the median, but by 19 to 28 in copper, TiN and AuAl₂, and in an earlier test by 38 in VN."}, "notes": ["The spectrum is that of independent particles, without local fields or spin–orbit coupling. The free electrons' damping isn't calculated, but taken as 0.1 eV. The transitions between bands are smeared by 0.1 eV, and their lifetimes, which would smooth peaks and dips, are left out.", "A reflectance is a flat surface's at normal incidence, and the colour is that of its mirror reflection in daylight. They and ε are means over polarisations. The film is free-standing and has that mean ε, and the sunlight is AM1.5G. The sphere is far smaller than the wavelength, and a value for a range is a mean over photon energy.", "r²SCAN misplaces the f levels of La, so the transitions from or to them are unreliable.", "The lowest plasmon is taken as the first energy at which ε₁ rises through zero with an ε₂ under 2, or under 5 if that zero is sharp. The strongest peak of energy loss can lie far higher. Over 8 eV ε₁ often grazes zero, so the plasmon can be many eV wide, and another zero could have counted. Its energy hasn't been tested against measurement."], "values": {"unscreened_plasma_energy_of_free_electrons_eV": 3.85, "least_unscreened_plasma_energy_over_polarisations_eV": 3.48, "polarisation_of_plasmon_and_onset": "along c", "lowest_plasmon_eV": 11.42, "interband_onset_eV": null, "reflectance_percent": {"450 nm": 57, "550 nm": 58, "633 nm": 57, "650 nm": 57}, "permittivity_at_633_nm": {"ε1": 1.3, "ε2": 26}, "interband_ε2": {"0.5 eV": 54, "0.75 eV": 37, "1 eV": 31, "1.25 eV": 25, "1.5 eV": 22, "2 eV": 26, "3 eV": 17, "5 eV": 5.1}, "colour_CIELAB": {"L*": 81, "a*": -1, "b*": 0, "C*": 1}, "sunlight_absorbed_by_an_opaque_piece_percent": 41, "daylight_through_a_10_nm_film_percent": 18, "width_of_hyperbolic_range_eV": 0.0, "absorption_of_a_small_sphere_in_water_um2_per_um3": {"400 to 700 nm": 12, "700 to 1350 nm": 5.2}, "mean_interband_ε2_from_800_to_2500_nm": 32}, "structure": {"cell": {"a": 4.619, "c": 12.535}, "sites": [["La", "2a", 0, 0, 0], ["Mg", "2c", 0, 0.5, 0.25], ["In", "2d", 0, 0.5, 0.75], ["In", "4e", 0, 0, 0.3902]], "relaxed_in": "r²SCAN", "starting_structure": "a calculated one from the Open Quantum Materials Database"}, "ground_state": {"method": "r²SCAN", "program": "dft", "energy_above_hull_meV_per_atom": 36, "magnetic_order": "none"}, "notes_on_the_results": {"notes": ["The free electrons' plasma energy is 3.85 eV (3.5 across c and 4.5 along c). The plasmon is given for light polarised along c, where the crystal conducts best. That polarisation's ε₁ first rises through zero at 1.41 eV, but with an ε₂ of 27 that is too damped to count as a plasmon. The lowest zero that is sharp, or has little loss, is the plasmon at 11.42 eV.", "For light polarised along c, the ε₂ of the transitions between bands is already over 1 at 0.3 eV, the lowest energy that is looked at, so no onset is given. A clear window, in which it stays under 1 just above the plasmon, is looked for only where the plasmon lies under 5 eV.", "At 633 nm, by axis, ε is 3.1 + 27i across c and −2.3 + 25i along c. Depending on the polarisation, it reflects 57% across c and 59% along c, a contrast of 2 points.", "The absorption of a small sphere of it in water has no strong, clear peak between 0.5 and 5 eV, but rises to 78 μm² per μm³ by 5 eV. The sphere's plasmon needs ε₁ near −3.5 and a small ε₂.", "From 1.48 eV to 2.28 eV, ε₁ is negative for one polarisation and positive for another, and that is the widest of several such stretches. But to count as hyperbolic it has to be larger in size than ε₂ in both, and no such range is 0.05 eV wide. Within that stretch it comes nearest at 1.98 eV, where ε is 2.6 + 27i across c and −2.6 + 25i along c."]}, "run_times": {"this_property": ["r²SCAN single point with independent-particle optics (5 atoms, 512 k-points, 81 bands, k·p interpolation between the k-points): 64 s on 4 vCPUs (Intel Xeon)."]}}